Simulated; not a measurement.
{"material": "amorphous Sn₀.₆Nb₀.₄O₂.₂ on monolayer WS₂", "family": "amorphous insulators on monolayer channels", "design": {"channel": "WS2", "host": "Sn", "guest": "Nb", "share": 0.4, "nitrogen": 0}, "what": "one periodic stack of amorphous Sn₀.₆Nb₀.₄O₂.₂ and monolayer WS₂, with two interfaces", "formula": "Nb14Sn21W12H8O81S24", "method": "A stack is periodic, with one perfect trigonal prismatic sheet of 12 formula units between the two faces of a film of the insulator. The film was melted and quenched alone by the learned potential PET-MAD, with every mass set to 25 u, and four hydrogens on each face, which extra anions balance (two H₂O in an oxide). Restraints kept it within 21 Å, the anions apart, and each hydrogen on an anion near its face. That potential, with D3's dispersion, laid the sheet on the film and set the stack's height. Then r²SCAN+rVV10 relaxed its atoms for up to about eight steps at Γ, and r²SCAN at one other k-point lined up the sheet and the film's middle by the potentials at their atoms. The insulator's edges are medians over 6 cells of the glass alone, which PET-MAD quenched and r²SCAN relaxed. They are from PBE0 with 1/ε∞ of exact exchange, in one snapshot of PET-MAD's zero-point and 300 K vibrations. The sheet is cut from the 2H crystal, as r²SCAN+rVV10 relaxes that. Its edges are the free sheet's in HSE06, each moved as spin–orbit coupling moves r²SCAN's. The code is our DFT code, but for the crystal, the spin–orbit shifts and the glass's ε∞, which are VASP's.", "check_against_measurements": {"summary": "This method failed its check, against 20 barriers for holes by photoemission on MoS₂ and WS₂ of one or more layers. A change of insulator was 1.31 eV off (root mean square), where 0.5 was allowed and predicting no change gives 1.28. The values were 1.0 eV off, and the worst, one each of TiO₂ and ZnO, 2.5 eV. Three changes of channel on silica were 0.95 eV off, against 0.57. Six conduction edges by internal photoemission were from 0.4 eV too low to 1.4 eV too high. These figures are from before hydrogen was tethered to the anions in the melt. The channel's gap, which the barrier for electrons subtracts, is unchecked, as are the density, the permittivity and the bonds.", "properties": {}}, "caveats": ["The barriers rest on the dipoles of the film's faces, which the potential and the assumed amount of hydrogen set, and the standard errors leave that out. The potential feels no long-range field, and nothing keeps a film unpolarised. So a stack's barriers are for the film's middle, between faces whose own can differ by 2 eV. An insulator that is grown on a sheet may meet it quite differently, and its screening of the sheet's gap isn't included.", "A stack has a gap if r²SCAN gives it over 0.3 eV at its one k-point. The others are averaged in, and the mean is unsound if they are the majority.", "By our own rule, a cell is partly crystallised if its cations' strongest Bragg peak is over half a perfect crystal's. Glassy ones have 0.15 to 0.4 of it, and some lie between.", "The hybrid's gaps of these glasses can miss those of real films by about 2 eV either way. Silica's is 9.9 eV against a measured 8.9 (Afanas'ev and Stesmans, 2000).", "The quick quench leaves defects in some films, such as molecules of water, or silicon with under four anions."], "this_stack": {"electron_barrier_ev": -0.578, "hole_barrier_ev": 2.812, "r2scan_gap_at_one_k_point_ev": 1.653}, "mean_of_all_stacks": {"electron_barrier_ev": -0.591, "hole_barrier_ev": 2.825, "percent_with_a_gap": 87.5}, "partly_crystallised": false, "strongest_bragg_peak_of_the_cations": 0.209, "closest_pair_across_without_hydrogen": {"atoms": "S–O", "angstrom": 2.96}, "hydrogens_on_no_anion": 0, "oxygens_with_two_or_more_hydrogens": 0, "quench_ps": 15.6, "structure_from_learned_potential": {"lattice_angstrom": [[10.97, 0.0, 0.0], [-5.485, 9.5, 0.0], [0.0, 0.0, 26.778]], "sites_fractional": [["W", 0.1746, 0.6817, 0.0586], ["S", 0.8423, 0.3493, 0.0005], ["S", 0.841, 0.3481, 0.1168], ["W", 0.3411, 0.0151, 0.0585], ["S", 0.008, 0.6817, 0.0002], ["S", 0.0081, 0.682, 0.117], ["W", 0.1754, 0.1814, 0.0589], ["S", 0.8419, 0.8491, 0.9997], ["S", 0.8397, 0.8479, 0.1164], ["W", 0.3413, 0.5148, 0.0578], ["S", 0.0096, 0.1825, 0.001], ["S", 0.0073, 0.1816, 0.1169], ["W", 0.5081, 0.8487, 0.0577], ["S", 0.1742, 0.5148, 0.0001], ["S", 0.1762, 0.5157, 0.1167], ["W", 0.5082, 0.3482, 0.0582], ["S", 0.1745, 0.0151, 0.0003], ["S", 0.1747, 0.0148, 0.1172], ["W", 0.6752, 0.6815, 0.0575], ["S", 0.341, 0.3476, 0.0], ["S", 0.3427, 0.3499, 0.1167], ["W", 0.8413, 0.0148, 0.0582], ["S", 0.5081, 0.6817, 0.9991], ["S", 0.5086, 0.682, 0.1148], ["W", 0.6749, 0.182, 0.058], ["S", 0.341, 0.8483, 1.0], ["S", 0.3422, 0.8488, 0.1165], ["W", 0.8415, 0.5154, 0.0586], ["S", 0.5081, 0.1814, 0.9999], ["S", 0.5088, 0.1822, 0.1165], ["W", 0.008, 0.8484, 0.0586], ["S", 0.6749, 0.5143, 0.9998], ["S", 0.674, 0.5156, 0.1163], ["W", 0.0085, 0.3491, 0.0588], ["S", 0.6746, 0.0148, 0.9999], ["S", 0.675, 0.0158, 0.1159], ["O", 0.7928, 0.2051, 0.6566], ["Nb", 0.8205, 0.2317, 0.7327], ["O", 0.882, 0.5629, 0.4119], ["O", 0.8815, 0.9904, 0.4852], ["O", 0.2436, 0.8288, 0.5095], ["Sn", 0.5459, 0.6607, 0.6874], ["O", 0.8421, 0.176, 0.9126], ["Sn", 0.4786, 0.1045, 0.7924], ["O", 0.3126, 0.5162, 0.4272], ["O", 0.2364, 0.3747, 0.267], ["Nb", 0.1642, 0.9236, 0.3356], ["O", 0.1701, 0.2883, 0.4707], ["O", 0.0455, 0.4079, 0.7271], ["Sn", 0.3987, 0.8181, 0.4679], ["Sn", 0.113, 0.3335, 0.3295], ["Nb", 0.8604, 0.258, 0.5922], ["O", 0.9673, 0.346, 0.3741], ["Nb", 0.121, 0.7179, 0.5705], ["O", 0.6808, 0.5105, 0.7779], ["Sn", 0.3768, 0.6788, 0.365], ["Sn", 0.0585, 0.574, 0.391], ["O", 0.9446, 0.858, 0.6293], ["Sn", 0.7764, 0.1851, 0.3777], ["Sn", 0.0434, 0.1423, 0.5199], ["O", 0.1599, 0.5683, 0.5529], ["Nb", 0.5105, 0.5904, 0.5396], ["O", 0.4575, 0.4482, 0.4932], ["O", 0.1477, 0.9333, 0.4188], ["O", 0.1812, 0.5391, 0.3393], ["O", 0.8004, 0.0102, 0.3873], ["O", 0.0089, 0.9609, 0.3291], ["Sn", 0.7299, 0.5268, 0.3678], ["O", 0.2604, 0.7322, 0.4107], ["O", 0.2495, 0.3229, 0.7859], ["O", 0.0202, 0.104, 0.5957], ["O", 0.6037, 0.9442, 0.4952], ["O", 0.7084, 0.7525, 0.5761], ["O", 0.8944, 0.1105, 0.732], ["O", 0.3345, 0.5982, 0.6952], ["Nb", 0.4299, 0.471, 0.2731], ["O", 0.0689, 0.7204, 0.7196], ["Sn", 0.5541, 0.9346, 0.2744], ["O", 0.384, 0.6559, 0.5079], ["O", 0.2009, 0.9375, 0.2661], ["O", 0.7751, 0.0641, 0.5741], ["O", 0.4368, 0.0153, 0.4503], ["Sn", 0.7868, 0.9085, 0.7548], ["O", 0.8202, 0.4178, 0.7136], ["O", 0.7804, 0.9579, 0.8259], ["O", 0.5398, 0.8377, 0.2093], ["O", 0.4605, 0.1351, 0.5353], ["O", 0.344, 0.1952, 0.4497], ["O", 0.6088, 0.7308, 0.7572], ["O", 0.4688, 0.5858, 0.3275], ["Nb", 0.1898, 0.4691, 0.4947], ["O", 0.7205, 0.2819, 0.5563], ["Nb", 0.1224, 0.9023, 0.7366], ["O", 0.8428, 0.2761, 0.8029], ["O", 0.0255, 0.4015, 0.6251], ["O", 0.6171, 0.0757, 0.3334], ["O", 0.2424, 0.2911, 0.3675], ["O", 0.7666, 0.7694, 0.4036], ["O", 0.2147, 0.8898, 0.604], ["O", 0.3484, 0.0752, 0.3474], ["O", 0.4876, 0.2569, 0.7501], ["Sn", 0.8149, 0.9364, 0.6137], ["O", 0.7001, 0.3382, 0.3434], ["Sn", 0.6156, 0.1335, 0.4973], ["Nb", 0.8134, 0.8627, 0.3389], ["O", 0.5554, 0.0609, 0.8519], ["Sn", 0.6356, 0.4185, 0.7066], ["O", 0.4341, 0.2321, 0.842], ["Sn", 0.2287, 0.4021, 0.7245], ["Sn", 0.1517, 0.0279, 0.6115], ["O", 0.9585, 0.8888, 0.7609], ["O", 0.497, 0.3465, 0.2803], ["Sn", 0.457, 0.3987, 0.7969], ["O", 0.9387, 0.1873, 0.2966], ["O", 0.5091, 0.5859, 0.2176], ["Nb", 0.7184, 0.873, 0.4503], ["O", 0.7674, 0.6759, 0.3178], ["Sn", 0.8118, 0.6554, 0.6007], ["O", 0.5875, 0.2887, 0.6466], ["O", 0.1521, 0.0363, 0.5271], ["O", 0.7065, 0.8732, 0.6768], ["O", 0.0713, 0.5064, 0.4605], ["O", 0.7123, 0.895, 0.291], ["Sn", 0.7533, 0.1105, 0.8473], ["Nb", 0.2592, 0.0092, 0.4721], ["O", 0.4637, 0.6274, 0.6137], ["O", 0.614, 0.4856, 0.5706], ["Nb", 0.5185, 0.2851, 0.5845], ["O", 0.2184, 0.3521, 0.6532], ["Sn", 0.5232, 0.1911, 0.3089], ["O", 0.6281, 0.1047, 0.7455], ["O", 0.7484, 0.2341, 0.4451], ["O", 0.5391, 0.4449, 0.3953], ["O", 0.6387, 0.7127, 0.4889], ["O", 0.1818, 0.0327, 0.6862], ["O", 0.2782, 0.9631, 0.7798], ["O", 0.4964, 0.5323, 0.8517], ["O", 0.4988, 0.0737, 0.2486], ["O", 0.6986, 0.5996, 0.6671], ["Nb", 0.3627, 0.3668, 0.4252], ["O", 0.0833, 0.7335, 0.3425], ["Sn", 0.0185, 0.5427, 0.6815], ["O", 0.9362, 0.5814, 0.6205], ["O", 0.2942, 0.4423, 0.5589], ["O", 0.9608, 0.7092, 0.5439], ["O", 0.5293, 0.8069, 0.413], ["O", 0.3879, 0.8002, 0.3095], ["O", 0.1945, 0.6594, 0.6363], ["O", 0.3351, 0.2153, 0.6006], ["O", 0.4673, 0.4599, 0.7191], ["Nb", 0.2484, 0.5145, 0.618], ["O", 0.003, 0.2989, 0.5336], ["H", 0.4667, 0.8382, 0.1893], ["H", 0.9558, 0.1379, 0.2703], ["H", 0.2943, 0.9769, 0.251], ["H", 0.5235, 0.6838, 0.2136], ["H", 0.4659, 0.245, 0.8761], ["H", 0.934, 0.1851, 0.9128], ["H", 0.557, 0.6253, 0.8381], ["H", 0.7466, 0.4922, 0.7957]]}, "structure_after_r2scan": {"lattice_angstrom": [[10.97, 0.0, 0.0], [-5.485, 9.5, 0.0], [0.0, 0.0, 26.778]], "sites_fractional": [["W", 0.1822, 0.6924, 0.0565], ["S", 0.8494, 0.3604, 0.998], ["S", 0.8488, 0.3593, 0.1152], ["W", 0.3492, 0.0264, 0.0565], ["S", 0.0157, 0.6928, 0.998], ["S", 0.0158, 0.6928, 0.1152], ["W", 0.1834, 0.1927, 0.0568], ["S", 0.8498, 0.86, 0.9976], ["S", 0.8483, 0.859, 0.1149], ["W", 0.3487, 0.5255, 0.0558], ["S", 0.0175, 0.1931, 0.9987], ["S", 0.0156, 0.1926, 0.1151], ["W", 0.5157, 0.8594, 0.0561], ["S", 0.1817, 0.5259, 0.9976], ["S", 0.1831, 0.5261, 0.115], ["W", 0.516, 0.3596, 0.0563], ["S", 0.1827, 0.0261, 0.998], ["S", 0.1827, 0.0259, 0.1154], ["W", 0.6828, 0.6927, 0.0558], ["S", 0.349, 0.3586, 0.9976], ["S", 0.3498, 0.3601, 0.1151], ["W", 0.8487, 0.0258, 0.0563], ["S", 0.5156, 0.6927, 0.9971], ["S", 0.5157, 0.692, 0.1134], ["W", 0.6826, 0.1931, 0.0562], ["S", 0.3486, 0.8594, 0.9978], ["S", 0.3491, 0.8594, 0.1149], ["W", 0.8491, 0.5262, 0.0566], ["S", 0.5156, 0.1927, 0.9976], ["S", 0.5162, 0.1933, 0.115], ["W", 0.0159, 0.8596, 0.0566], ["S", 0.6828, 0.5258, 0.9976], ["S", 0.6822, 0.5265, 0.1149], ["W", 0.0157, 0.3598, 0.0565], ["S", 0.6815, 0.0253, 0.9978], ["S", 0.6826, 0.0267, 0.1147], ["O", 0.7865, 0.1986, 0.6559], ["Nb", 0.8149, 0.2255, 0.7322], ["O", 0.8761, 0.5553, 0.4138], ["O", 0.8824, 0.9885, 0.4854], ["O", 0.2435, 0.8258, 0.5104], ["Sn", 0.5452, 0.6562, 0.6874], ["O", 0.8524, 0.1861, 0.9105], ["Sn", 0.4771, 0.0992, 0.7919], ["O", 0.3105, 0.512, 0.4276], ["O", 0.222, 0.3609, 0.271], ["Nb", 0.1618, 0.921, 0.3371], ["O", 0.1712, 0.2866, 0.4726], ["O", 0.0436, 0.404, 0.7277], ["Sn", 0.3987, 0.8162, 0.4683], ["Sn", 0.1101, 0.3334, 0.3342], ["Nb", 0.8573, 0.2549, 0.5926], ["O", 0.9754, 0.3445, 0.3847], ["Nb", 0.1208, 0.7144, 0.5718], ["O", 0.6788, 0.504, 0.7784], ["Sn", 0.3738, 0.673, 0.3662], ["Sn", 0.0571, 0.5741, 0.3938], ["O", 0.9448, 0.856, 0.6298], ["Sn", 0.783, 0.1854, 0.3748], ["Sn", 0.0418, 0.1398, 0.5209], ["O", 0.1609, 0.5645, 0.5551], ["Nb", 0.511, 0.5887, 0.5397], ["O", 0.4576, 0.4453, 0.4937], ["O", 0.145, 0.9288, 0.4197], ["O", 0.1753, 0.5385, 0.3401], ["O", 0.8002, 0.0058, 0.388], ["O", 0.0084, 0.9614, 0.3301], ["Sn", 0.7286, 0.5246, 0.368], ["O", 0.2607, 0.732, 0.4111], ["O", 0.2459, 0.3087, 0.7839], ["O", 0.0214, 0.1024, 0.5967], ["O", 0.6049, 0.945, 0.4948], ["O", 0.7078, 0.7504, 0.5773], ["O", 0.8938, 0.1082, 0.7309], ["O", 0.3318, 0.5901, 0.6957], ["Nb", 0.4173, 0.4596, 0.2736], ["O", 0.0701, 0.7187, 0.7193], ["Sn", 0.5521, 0.9324, 0.2756], ["O", 0.3843, 0.6551, 0.5088], ["O", 0.2003, 0.9262, 0.2685], ["O", 0.7783, 0.0619, 0.5737], ["O", 0.4331, 0.0114, 0.4506], ["Sn", 0.7864, 0.9061, 0.7544], ["O", 0.8194, 0.4134, 0.713], ["O", 0.7778, 0.9569, 0.8246], ["O", 0.5404, 0.8337, 0.2117], ["O", 0.4597, 0.1329, 0.5349], ["O", 0.3425, 0.1907, 0.451], ["O", 0.6082, 0.7275, 0.7569], ["O", 0.4599, 0.575, 0.3281], ["Nb", 0.1903, 0.468, 0.4957], ["O", 0.7191, 0.2789, 0.5554], ["Nb", 0.1219, 0.8999, 0.7368], ["O", 0.8323, 0.2717, 0.8018], ["O", 0.0214, 0.3979, 0.6262], ["O", 0.6116, 0.0709, 0.3361], ["O", 0.2344, 0.2817, 0.3703], ["O", 0.761, 0.7625, 0.4036], ["O", 0.2145, 0.8869, 0.6048], ["O", 0.3459, 0.0743, 0.3484], ["O", 0.4868, 0.2509, 0.749], ["Sn", 0.8156, 0.9344, 0.6142], ["O", 0.705, 0.3401, 0.3409], ["Sn", 0.6137, 0.133, 0.4952], ["Nb", 0.8127, 0.8595, 0.3392], ["O", 0.5543, 0.0547, 0.8505], ["Sn", 0.6354, 0.415, 0.7064], ["O", 0.439, 0.2313, 0.841], ["Sn", 0.2228, 0.3933, 0.7246], ["Sn", 0.1526, 0.0261, 0.6119], ["O", 0.9579, 0.8866, 0.7611], ["O", 0.4896, 0.3398, 0.2809], ["Sn", 0.4547, 0.3918, 0.7957], ["O", 0.9172, 0.2047, 0.3051], ["O", 0.4915, 0.5753, 0.2185], ["Nb", 0.7183, 0.8712, 0.4501], ["O", 0.7652, 0.6729, 0.3178], ["Sn", 0.8119, 0.6534, 0.6008], ["O", 0.5909, 0.2884, 0.6458], ["O", 0.1497, 0.0329, 0.5281], ["O", 0.7057, 0.8701, 0.6768], ["O", 0.0772, 0.5183, 0.4644], ["O", 0.7214, 0.9071, 0.2918], ["Sn", 0.7536, 0.1095, 0.8481], ["Nb", 0.2555, 0.0035, 0.4733], ["O", 0.4614, 0.6227, 0.6145], ["O", 0.6151, 0.4838, 0.5704], ["Nb", 0.5198, 0.283, 0.5839], ["O", 0.2133, 0.3442, 0.6531], ["Sn", 0.5222, 0.1892, 0.3102], ["O", 0.6229, 0.0967, 0.7437], ["O", 0.7393, 0.2299, 0.4415], ["O", 0.5369, 0.4365, 0.3955], ["O", 0.6382, 0.7115, 0.4899], ["O", 0.182, 0.0307, 0.6865], ["O", 0.276, 0.9596, 0.7805], ["O", 0.483, 0.5305, 0.8466], ["O", 0.5001, 0.0732, 0.25], ["O", 0.6991, 0.5972, 0.6673], ["Nb", 0.3609, 0.3607, 0.4262], ["O", 0.0754, 0.7302, 0.3455], ["Sn", 0.0184, 0.5399, 0.6825], ["O", 0.9396, 0.5834, 0.6215], ["O", 0.2952, 0.4407, 0.5593], ["O", 0.9606, 0.7057, 0.5444], ["O", 0.528, 0.8026, 0.4139], ["O", 0.3884, 0.7951, 0.3108], ["O", 0.195, 0.6562, 0.6374], ["O", 0.3364, 0.2128, 0.6011], ["O", 0.4672, 0.4555, 0.7185], ["Nb", 0.2459, 0.5087, 0.6188], ["O", 0.0035, 0.2972, 0.5341], ["H", 0.4788, 0.8444, 0.1884], ["H", 0.9009, 0.1316, 0.2814], ["H", 0.2917, 0.9742, 0.2518], ["H", 0.512, 0.6753, 0.214], ["H", 0.4515, 0.235, 0.8767], ["H", 0.9389, 0.183, 0.9115], ["H", 0.5431, 0.6227, 0.8322], ["H", 0.742, 0.4842, 0.7972]]}, "definitions": "The barrier for holes is the channel's valence edge less the insulator's, and that for electrons is the insulator's conduction edge less the channel's. By our own rule, the glass's valence edge passes over one filled level for every 20 anions, which in oxides usually puts it 0.2 to 0.7 eV under the highest, and with nitrogen can put it further. Its conduction edge passes over up to as many empty levels that are spread over fewer than ten atoms.", "run_times": ["r²SCAN and HSE06 on the channel in our DFT code, 2 runs (3 to 12 atoms): 22 to 28 s each on 16 vCPUs (AMD EPYC, Intel Xeon).", "melt, quench and vibrations of the glass with PET-MAD, 6 runs (112 atoms): 1,135 to 2,497 s each on 4 vCPUs (AMD EPYC, Intel Xeon).", "r²SCAN relaxation of the glass in our DFT code, 6 runs (112 atoms): 429 to 969 s each on 16 vCPUs (AMD EPYC, Intel Xeon).", "levels of the glass in our DFT code, once with HSE06 and twice with dielectric-dependent PBE0, 6 runs (112 atoms): 413 to 642 s each on 16 vCPUs (AMD EPYC).", "melt and quench of the film with PET-MAD, 16 runs (124 atoms): 778 to 4,489 s each on 4 vCPUs (AMD EPYC, Intel Xeon).", "relaxation of the sheet on the film with PET-MAD and D3, 16 runs (160 atoms): 489 to 1,109 s each on 4 vCPUs (AMD EPYC).", "r²SCAN+rVV10 relaxation of the stack in our DFT code, 16 runs (160 atoms): 60 to 154 s each on 16 vCPUs (AMD EPYC, Intel Xeon)."]}